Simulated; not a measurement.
{"formula": "Rh3Bi2As", "space_group": "Cmc2_1", "property": "band gap", "method": {"name": "HSE06, without phonons or spin–orbit coupling", "program": "dft", "known_error": "In our tests HSE06 closed several narrow gaps, of up to 0.3 eV, and an optical one of 0.75 eV. A zero can also be false where the real crystal has a lower symmetry."}, "structure": {"cell": {"a": 11.842, "b": 6.759, "c": 5.73}, "sites": [["Rh", "4a", 0, 0.0412, 0], ["Rh", "8b", 0.1234, 0.4551, 0.0357], ["Bi", "8b", 0.1735, 0.171, 0.7131], ["As", "4a", 0, 0.3007, 0.3177]], "relaxed_in": "r²SCAN", "starting_structure": "a calculated one from the Alexandria database"}, "values": {"band_gap_eV": 0.0, "band_gap_with_spin_orbit_eV": null}, "ground_state": {"method": "r²SCAN", "program": "dft", "energy_above_hull_meV_per_atom": 38, "band_gap_eV": 0.0, "band_gap_with_spin_orbit_eV": 0.0, "magnetic_order": "none"}, "notes_on_the_results": {"notes": ["HSE06 with spin–orbit coupling wasn't run, since so plain a metal would have no gap with it either."]}, "run_times": {"this_property": ["HSE06 single point with band energies (12 atoms, 64 k-points, bands at 10 k-points): 50 s on 16 vCPUs (AMD EPYC)."]}}